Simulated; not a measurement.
{"formula": "Co3Cr4(PO4)6", "space_group": "P-1", "property": "relaxed structure and formation energy", "method": {"name": "r²SCAN+U (U = 2.3 eV on Co and 1 eV on Cr)", "program": "dft", "known_error": "On oxides and halides with a U in our tests, it missed measured formation enthalpies by 0.03 eV per atom and volumes by 1% on average. Its competing phases and elements may have used any of our builds. Put on one zero, their energies agreed within 0.13 meV per atom in nine of ten, but about one magnetic run in fifty ended in another state."}, "notes": ["A learned potential took the relaxation's first steps, and DFT finished it. No distortion of lower symmetry was looked for, except any that an order of spins or orbitals brings, so the crystal may be unstable against one.", "The hull is built from a list of measured and predicted phases of these elements, in the same method. Most of those were relaxed by a learned potential and then loosely by DFT, which in a few left the potential's cell as it was.", "The energies of the metals with a U, and of O₂, F₂ and Cl₂, each have a shift that is fitted to measured formation enthalpies.", "A label such as Co1 counts that element's sites, in the structure's order.", "The formation energy is relative to Co's fitted energy, Cr's fitted energy, black P (measured enthalpies usually start from red P or else from white P, which lies higher) and O₂'s fitted energy.", "Our list of phases has no other structure of this formula, so none was compared.", "Its gap is called direct or indirect in the zone of the magnetic cell, which is twice as large as the crystal's primitive cell and folds its bands.", "In our tests on oxides, the gap in r²SCAN with a U missed measured ones by 0.5 eV on average, and was about as often too wide as too narrow.", "r²SCAN+U can choose the wrong magnetic order, or give one to a crystal that really has none."], "caution": "Some of these results are doubtful; see the notes after them.", "values": {"formation_energy_eV_per_atom": -2.327, "energy_above_hull_meV_per_atom": 0, "band_gap_eV": 2.77, "gap_is_direct": true, "least_direct_gap_eV": 2.77, "density_g_per_cm3": 3.96, "volume_Å3_per_atom": 10.81, "magnetic_order": "antiferromagnetic", "kind_of_order_is_decided_in_this_method": true, "net_moment_μB_per_formula_unit": 0.0, "dimensions_of_bonding": 3, "is_polar": false, "nearest_neighbours_Å": {"P–O": 1.48, "Cr–O": 1.89, "Co–O": 2.0}, "neighbours": {"Co1": "6 O (2 at 2.02, 2 at 2.18 and 2 at 2.21 Å) [CoO₆ octahedron, angles 83 to 97°]", "Co2": "5 O at 2.00 to 2.12 Å [distorted CoO₅ trigonal bipyramid]", "Cr1 and Cr2": "6 O at 1.89 to 2.09 Å [CrO₆ octahedron, angles 77 to 105°]", "P1, P2 and P3": "4 O at 1.48 to 1.57 Å", "O1, O4, O6, O10 and O12": "1 P at 1.55 to 1.57 Å, 1 Cr at 1.97 to 2.03 Å and 1 Co at 2.02 to 2.18 Å", "O2 and O9": "1 P at 1.56 to 1.57 Å and 2 Cr at 2.00 to 2.09 Å", "O3": "1 P at 1.48 Å and 1 Co at 2.02 Å (P–O–Co 154°)", "O5, O7 and O11": "1 P at 1.50 to 1.51 Å and 1 Cr at 1.89 to 1.92 Å (P–O–Cr 145 to 153°)", "O8": "1 P at 1.55 Å and 2 Co at 2.00 and 2.21 Å"}, "shortest_distances_of_other_pairs_Å": {"Cr–Cr": 2.99, "Co–Cr": 3.12, "Co–Co": 3.64}, "lowest_mixture_of_other_formulas": [{"formula": "CrPO4", "space_group": "Imma", "share_of_atoms": 0.649, "formation_energy_eV_per_atom": -2.47, "structure_is_from": "the Materials Project"}, {"formula": "Co3(PO4)2", "space_group": "P2_1/c", "share_of_atoms": 0.351, "formation_energy_eV_per_atom": -2.041, "structure_is_from": "the Materials Project"}], "energy_above_that_mixture_meV_per_atom": -8}, "measured": ["Measured: volume 10.71 Å³/atom (diffraction)."], "structure": {"cell": {"a": 6.296, "b": 7.875, "c": 9.274, "alpha": 105.27, "beta": 108.17, "gamma": 101.89}, "sites": [["Co", "1a", 0, 0, 0], ["Co", "2i", 0.2982, 0.814, 0.2956], ["Cr", "2i", 0.05, 0.7155, 0.5233], ["Cr", "2i", 0.3807, 0.4586, 0.1086], ["P", "2i", 0.0953, 0.5963, 0.8337], ["P", "2i", 0.22, 0.1462, 0.7655], ["P", "2i", 0.3905, 0.2352, 0.3665], ["O", "2i", 0.0083, 0.1847, 0.6544], ["O", "2i", 0.0714, 0.548, 0.6543], ["O", "2i", 0.1212, 0.7925, 0.9171], ["O", "2i", 0.1204, 0.5351, 0.16], ["O", "2i", 0.2076, 0.9467, 0.7028], ["O", "2i", 0.2205, 0.2003, 0.9399], ["O", "2i", 0.2474, 0.2875, 0.4652], ["O", "2i", 0.2657, 0.0374, 0.2373], ["O", "2i", 0.3159, 0.5428, 0.9185], ["O", "2i", 0.3709, 0.7595, 0.5087], ["O", "2i", 0.4459, 0.3699, 0.283], ["O", "2i", 0.4517, 0.2679, 0.7693]], "relaxed_in": "r²SCAN+U (U = 2.3 eV on Co and 1 eV on Cr)", "before_relaxation": {"source": "a calculated one from the Materials Project", "space_group": "P-1", "cell": {"a": 6.372, "b": 7.962, "c": 9.411, "alpha": 105.21, "beta": 108.32, "gamma": 101.56}, "sites": [["Co", "1a", 0, 0, 0], ["Co", "2i", 0.2967, 0.8125, 0.2959], ["Cr", "2i", 0.0499, 0.7171, 0.5238], ["Cr", "2i", 0.3801, 0.457, 0.1092], ["P", "2i", 0.094, 0.5962, 0.8332], ["P", "2i", 0.2218, 0.1464, 0.766], ["P", "2i", 0.391, 0.2324, 0.3659], ["O", "2i", 0.0095, 0.1851, 0.6559], ["O", "2i", 0.0712, 0.5482, 0.6551], ["O", "2i", 0.1172, 0.7912, 0.9155], ["O", "2i", 0.1203, 0.5357, 0.1611], ["O", "2i", 0.2097, 0.9478, 0.7042], ["O", "2i", 0.2216, 0.1983, 0.9392], ["O", "2i", 0.249, 0.2856, 0.4641], ["O", "2i", 0.2688, 0.0357, 0.2381], ["O", "2i", 0.3146, 0.5433, 0.9189], ["O", "2i", 0.371, 0.7619, 0.5085], ["O", "2i", 0.4479, 0.3663, 0.2834], ["O", "2i", 0.4521, 0.267, 0.7692]]}}, "notes_on_the_results": {"notes": ["Through its 6 O, Co1 shares corners with 2 Co (Co–O–Co 119°), 2 Cr and 6 P. Through its 5 O, Co2 shares edges with 2 Cr, and corners with 1 Co (Co–O–Co 119°) and 5 P. Through its 6 O, Cr1 shares edges with 1 Co and 1 Cr, and corners with 6 P. Through its 6 O, Cr2 shares edges with 1 Co and 1 Cr, and corners with 1 Co and 6 P. Through its 4 O, P1 shares corners with 2 Co and 5 Cr. Through its 4 O, P2 shares corners with 3 Co and 4 Cr. Through its 4 O, P3 shares corners with 3 Co and 3 Cr.", "The relaxed crystal is itself among the listed phases, one from the Materials Project, and the Materials Project or the COD lists a sample in its space group.", "Occupations of the d shells' natural orbitals, out of 1 for each spin, with U = 2.3 eV on Co and 1 eV on Cr: Co1, majority 1.00 × 4, 0.99 and minority 0.99 × 2, 0.10, 0.08, 0.03; Co2, majority 1.00 × 3, 0.99 × 2 and minority 0.99 × 2, 0.12, 0.07, 0.06; Cr1, majority 0.98 × 3, 0.28, 0.26 and minority 0.22, 0.21, 0.10, 0.08 × 2; Cr2, majority 0.98 × 3, 0.28, 0.27 and minority 0.23, 0.21, 0.10, 0.09, 0.07.", "The electrons with a U may settle in several states, and this is the lowest that a search found in this cell."]}, "run_times": {"relaxation_and_ground_state": ["The learned potential PET-OMat, first guess at the structure, which DFT may not use (37 atoms): 14 s on 4 vCPUs (AMD EPYC).", "r²SCAN+U single point, 67 runs: from 13 s (37 atoms, 36 k-points, light settings) to 96 s (37 atoms, 96 k-points, spin-polarised) on 16 vCPUs (AMD EPYC), summing to 33 min.", "r²SCAN+U search for the lowest filling of the orbitals (37 atoms, 8 k-points, spin-polarised, light settings): 5.6 min on 4 vCPUs (AMD EPYC).", "r²SCAN+U search for the lowest filling of the orbitals (74 atoms, 4 k-points, spin-polarised, light settings): 45 s on 16 vCPUs (AMD EPYC).", "r²SCAN+U relaxation, 3 runs (spin-polarised, 5 steps): from 45 s (37 atoms, 36 k-points) to 4.3 min (74 atoms, 48 k-points) on 16 vCPUs (AMD EPYC), summing to 7.9 min.", "r²SCAN+U single point with band energies, 2 runs (74 atoms, 48 k-points, spin-polarised): 1.9 min (bands at 24 k-points) and 3.0 min (bands at 88 k-points) on 16 vCPUs (AMD EPYC).", "Together these used 13 vCPU-hours."]}}